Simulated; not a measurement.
{"formula": "BiCO3", "space_group": "R-3m", "property": "infrared spectrum", "method": {"name": "r²SCAN+rVV10, from the harmonic vibrations at Γ and the Born charges, with the response to a field in r²SCAN", "program": "dft", "known_error": "In our tests of r²SCAN on 200 measured infrared and Raman lines of 41 crystals, half of the frequencies were within 1.6% and nine in ten within 7%, soft ones worst, but no intensity was compared with a measurement."}, "notes": ["By symmetry, the optical modes are 4A1g + 5Eg, seen in Raman spectra alone; 3A2u + 4Eu, seen in infrared spectra alone; and A1u + A2g, seen in neither.", "Only a few kinds of bond are examined in naming a mode's motion, so it may also stretch others.", "The lines are at their harmonic, transverse frequencies. Stability away from Γ wasn't calculated. Intensities are areas, averaged over directions and for a mole of the formula as it's written. A relative one has the largest as 100, and is null where symmetry forbids the line. Brackets give the direction of the field that is absorbed. Only the main shares of the kinetic energy are given.", "The values leave out spin–orbit coupling.", "The remaining notes are on the crystal's structure and ground state.", "Without spin–orbit coupling, a wide gap in r²SCAN+rVV10 of an oxide of Bi is typically within about 10% of the measured edge of absorption.", "With spin–orbit coupling a gap in r²SCAN+rVV10 is usually too narrow, so it needn't be nearer the real one than the gap without."], "values": {"infrared_active_lines": 7, "strongest_line_cm-1": 1476, "its_intensity_km_per_mol": 2019, "total_intensity_km_per_mol": 3575, "highest_polar_longitudinal_frequency_cm-1": 1528, "lines": [{"frequency_cm-1": 43, "symmetry": "Eg", "relative_intensity": null, "raman_active": true, "kinetic_energy": "Bi 77%, O 18%"}, {"frequency_cm-1": 75, "symmetry": "Eg", "relative_intensity": null, "raman_active": true, "kinetic_energy": "O 63%, Bi 23%", "motion": "shifts CO₃ groups"}, {"frequency_cm-1": 77, "symmetry": "Eu (⊥ c)", "relative_intensity": 52, "raman_active": false, "kinetic_energy": "O 64%, Bi 22%", "motion": "shifts CO₃ groups"}, {"frequency_cm-1": 112, "symmetry": "A2u (∥ c)", "relative_intensity": 4, "raman_active": false, "kinetic_energy": "O 61%, Bi 22%, C 17%", "motion": "shifts CO₃ groups"}, {"frequency_cm-1": 126, "symmetry": "A1g", "relative_intensity": null, "raman_active": true, "kinetic_energy": "Bi 80%, O 16%", "motion": "stretches Bi–Bi"}, {"frequency_cm-1": 166, "symmetry": "Eu (⊥ c)", "relative_intensity": 0, "raman_active": false, "kinetic_energy": "O 100%", "motion": "turns CO₃ groups"}, {"frequency_cm-1": 184, "symmetry": "A2g", "relative_intensity": null, "raman_active": false, "kinetic_energy": "O 100%", "motion": "turns CO₃ groups"}, {"frequency_cm-1": 192, "symmetry": "A1u", "relative_intensity": null, "raman_active": false, "kinetic_energy": "O 100%", "motion": "turns CO₃ groups"}, {"frequency_cm-1": 201, "symmetry": "A1g", "relative_intensity": null, "raman_active": true, "kinetic_energy": "O 62%, Bi 20%, C 18%", "motion": "shifts CO₃ groups"}, {"frequency_cm-1": 204, "symmetry": "Eg", "relative_intensity": null, "raman_active": true, "kinetic_energy": "O 100%", "motion": "turns CO₃ groups"}, {"frequency_cm-1": 697, "symmetry": "Eg", "relative_intensity": null, "raman_active": true, "kinetic_energy": "O 92%", "motion": "bends CO₃ groups"}, {"frequency_cm-1": 699, "symmetry": "Eu (⊥ c)", "relative_intensity": 19, "raman_active": false, "kinetic_energy": "O 92%", "motion": "bends CO₃ groups"}, {"frequency_cm-1": 816, "symmetry": "A2u (∥ c)", "relative_intensity": 2, "raman_active": false, "kinetic_energy": "C 79%, O 21%", "motion": "bends CO₃ groups"}, {"frequency_cm-1": 829, "symmetry": "A1g", "relative_intensity": null, "raman_active": true, "kinetic_energy": "C 78%, O 22%", "motion": "bends CO₃ groups"}, {"frequency_cm-1": 1090, "symmetry": "A1g", "relative_intensity": null, "raman_active": true, "kinetic_energy": "O 100%", "motion": "stretches C–O symmetrically"}, {"frequency_cm-1": 1090, "symmetry": "A2u (∥ c)", "relative_intensity": 0, "raman_active": false, "kinetic_energy": "O 100%", "motion": "stretches C–O symmetrically"}, {"frequency_cm-1": 1476, "symmetry": "Eu (⊥ c)", "relative_intensity": 100, "raman_active": false, "kinetic_energy": "C 73%, O 27%", "motion": "stretches C–O antisymmetrically"}, {"frequency_cm-1": 1480, "symmetry": "Eg", "relative_intensity": null, "raman_active": true, "kinetic_energy": "C 73%, O 27%", "motion": "stretches C–O antisymmetrically"}]}, "structure": {"cell": {"a": 5.049, "c": 18.066}, "sites": [["Bi", "6c", 0, 0, 0.0857], ["C", "6c", 0, 0, 0.4153], ["O", "18h", 0.1467, 0.8533, 0.4157]], "relaxed_in": "r²SCAN+rVV10", "starting_structure": "a calculated one from the Alexandria database"}, "ground_state": {"method": "r²SCAN+rVV10", "program": "dft", "energy_above_hull_meV_per_atom": 63, "magnetic_order": "none"}, "notes_on_the_results": {"notes": ["The Born charges, as means over directions and each element's atoms, are 3.88 for Bi, 1.72 for C and −1.87 for O. A line's dipole needn't follow from the mean Born charges, since their principal values run from 1.98 to 4.84 for Bi, from 0.14 to 2.50 for C and from −2.77 to −0.70 for O.", "The remaining notes are on the crystal's structure and ground state.", "The crystal's relaxation began in space group C2/m with 10 atoms in the primitive cell, and ended within 0.03 Å of the higher symmetry of space group R-3m."]}, "run_times": {"this_property": ["r²SCAN+rVV10 finite-difference Γ-point phonons with their ground state (10 atoms, 108 k-points): 49 s on 16 vCPUs (Intel Xeon).", "r²SCAN DFPT permittivity and Born charges with their ground state (10 atoms, 108 k-points, further k-points of its own for the field's response): 30 s on 16 vCPUs (AMD EPYC).", "Together these used 21 vCPU-minutes."]}}